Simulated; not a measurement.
{"series": "A molecule breaks one of a surface atom's bonds (the etchant: HF; the proton's relay: H₂O; the surface: Ge(110), with one H on each top Ge atom; the site: 1; the bond: to *GeH (a chain bond); the atom's bonds to the solid: 3)", "what_changes": "the atom's end groups", "about": "These values are gathered from the members' own records, and the series may have further members that aren't given here. A pair of members is compared in the methods that have both. The methods disagree on it if two put it in opposite orders, each by more than any stated margin, and it's otherwise too close to tell if one is within that margin. Signs are counted likewise. A percentage is null where the mean size is within the margin. Agreement between methods doesn't show that they're right.", "quantities": [{"quantity": "the barrier from the lowest earlier minimum on the surface to the saddle, in eV", "methods_and_checks": ["Plane-wave PAW DFT on slabs in VASP 6.6.1, with no zero-point terms. A learned potential proposed the structures, r²SCAN+rVV10 converged them, and any other method is a single point on those. Where 17 saddles from the same search were set against experiments, mostly for small molecules on silicon and metals, r²SCAN+rVV10's energy from the gas was off by 0.38 eV on average (70% of their mean size), and too low in 16. Against seven measured activation energies of eliminations from silanes, halodisilanes and germanes in the gas, r²SCAN+rVV10 with zero-point terms was off by 0.18 eV on average (8%), and missed our mark on the changes between like reactions (0.28 eV off, or about 100% of their mean size). On those molecules ωB97M-V (7%) and CCSD(T) (5%) met our marks. The highest step of one atom's removal didn't predict the measured activation energies of eight whole etches of Si and SiO₂, and missed our mark. Three of those, all by halogens or their atoms, had a stage for which no path to a stable product was found, and the other five were off by 0.8 eV on average (about 80%). These checks, and any counts of repeated searches, are from calculations in our DFT code, another code. The quickest 26 of 28 steps that were searched afresh in both codes had the same sort of outcome, though in one a search found only a part of the path. Their r²SCAN+rVV10 barriers and other energies differed by a mean 0.018 eV (under 2%), and by at most 0.05 eV but for two reaction energies (0.13 and 0.28 eV), whose searches probably found different products. The other 2 weren't compared. RPBE has no dispersion term, so can put a state that dispersion binds, as it does a large adsorbed molecule, far too high. The methods' agreement is therefore also counted without it. A value “on a cluster” is a hybrid's on the slab, corrected to the named method on a cluster that is cut from it, and so isn't independent of that hybrid's."], "members": [{"member": "F", "r²SCAN+rVV10": 2.2, "HSE06-D3(BJ)": 2.55, "rev-vdW-DF2": 2.14, "RPBE": 2.55, "ωB97M-V on a cluster": 2.65}, {"member": "H", "note": "Its own record lists a doubt.", "r²SCAN+rVV10": 2.08, "HSE06-D3(BJ)": 2.25, "rev-vdW-DF2": 1.96, "RPBE": 2.35, "ωB97M-V on a cluster": 2.34}], "agreement": {"margin": 0.03, "all methods but RPBE and ωB97M-V on a cluster": {"on_each_member's_sign": {"agree": 2, "disagree": 0}, "on_each_pair's_order": {"agree": 1, "disagree": 0}}, "all methods": {"on_each_member's_sign": {"agree": 2, "disagree": 0}, "on_each_pair's_order": {"agree": 1, "disagree": 0}}, "HSE06-D3(BJ) against r²SCAN+rVV10": {"on_each_member's_sign": {"agree": 2, "disagree": 0}, "on_each_pair's_order": {"agree": 1, "disagree": 0}, "mean_difference": 0.26, "mean_absolute_difference_as_percent_of_the_mean_size": 12.1, "mean_absolute_difference_in_changes_between_members_as_percent_of_their_mean_size": 150.0}, "rev-vdW-DF2 against r²SCAN+rVV10": {"on_each_member's_sign": {"agree": 2, "disagree": 0}, "on_each_pair's_order": {"agree": 1, "disagree": 0}, "mean_difference": -0.09, "mean_absolute_difference_as_percent_of_the_mean_size": 4.2, "mean_absolute_difference_in_changes_between_members_as_percent_of_their_mean_size": 50.0}, "RPBE against r²SCAN+rVV10": {"on_each_member's_sign": {"agree": 2, "disagree": 0}, "on_each_pair's_order": {"agree": 1, "disagree": 0}, "mean_difference": 0.31, "mean_absolute_difference_as_percent_of_the_mean_size": 14.5, "mean_absolute_difference_in_changes_between_members_as_percent_of_their_mean_size": 66.7}, "ωB97M-V on a cluster against r²SCAN+rVV10": {"on_each_member's_sign": {"agree": 2, "disagree": 0}, "on_each_pair's_order": {"agree": 1, "disagree": 0}, "mean_difference": 0.355, "mean_absolute_difference_as_percent_of_the_mean_size": 16.6, "mean_absolute_difference_in_changes_between_members_as_percent_of_their_mean_size": 158.3}}}, {"quantity": "the largest rise on the whole way from the reactants to the products, any desorption included, in eV", "methods_and_checks": ["Plane-wave PAW DFT on slabs in VASP 6.6.1, with no zero-point terms. A learned potential proposed the structures, r²SCAN+rVV10 converged them, and any other method is a single point on those. Where 17 saddles from the same search were set against experiments, mostly for small molecules on silicon and metals, r²SCAN+rVV10's energy from the gas was off by 0.38 eV on average (70% of their mean size), and too low in 16. Against seven measured activation energies of eliminations from silanes, halodisilanes and germanes in the gas, r²SCAN+rVV10 with zero-point terms was off by 0.18 eV on average (8%), and missed our mark on the changes between like reactions (0.28 eV off, or about 100% of their mean size). On those molecules ωB97M-V (7%) and CCSD(T) (5%) met our marks. The highest step of one atom's removal didn't predict the measured activation energies of eight whole etches of Si and SiO₂, and missed our mark. Three of those, all by halogens or their atoms, had a stage for which no path to a stable product was found, and the other five were off by 0.8 eV on average (about 80%). These checks, and any counts of repeated searches, are from calculations in our DFT code, another code. The quickest 26 of 28 steps that were searched afresh in both codes had the same sort of outcome, though in one a search found only a part of the path. Their r²SCAN+rVV10 barriers and other energies differed by a mean 0.018 eV (under 2%), and by at most 0.05 eV but for two reaction energies (0.13 and 0.28 eV), whose searches probably found different products. The other 2 weren't compared. RPBE has no dispersion term, so can put a state that dispersion binds, as it does a large adsorbed molecule, far too high. The methods' agreement is therefore also counted without it. A value “on a cluster” is a hybrid's on the slab, corrected to the named method on a cluster that is cut from it, and so isn't independent of that hybrid's."], "members": [{"member": "F", "r²SCAN+rVV10": 2.2, "HSE06-D3(BJ)": 2.55, "rev-vdW-DF2": 2.14, "RPBE": 2.55, "ωB97M-V on a cluster": 2.65}, {"member": "H", "note": "Its own record lists a doubt.", "r²SCAN+rVV10": 2.08, "HSE06-D3(BJ)": 2.25, "rev-vdW-DF2": 1.96, "RPBE": 2.35, "ωB97M-V on a cluster": 2.34}], "agreement": {"margin": 0.03, "all methods but RPBE and ωB97M-V on a cluster": {"on_each_member's_sign": {"agree": 2, "disagree": 0}, "on_each_pair's_order": {"agree": 1, "disagree": 0}}, "all methods": {"on_each_member's_sign": {"agree": 2, "disagree": 0}, "on_each_pair's_order": {"agree": 1, "disagree": 0}}, "HSE06-D3(BJ) against r²SCAN+rVV10": {"on_each_member's_sign": {"agree": 2, "disagree": 0}, "on_each_pair's_order": {"agree": 1, "disagree": 0}, "mean_difference": 0.26, "mean_absolute_difference_as_percent_of_the_mean_size": 12.1, "mean_absolute_difference_in_changes_between_members_as_percent_of_their_mean_size": 150.0}, "rev-vdW-DF2 against r²SCAN+rVV10": {"on_each_member's_sign": {"agree": 2, "disagree": 0}, "on_each_pair's_order": {"agree": 1, "disagree": 0}, "mean_difference": -0.09, "mean_absolute_difference_as_percent_of_the_mean_size": 4.2, "mean_absolute_difference_in_changes_between_members_as_percent_of_their_mean_size": 50.0}, "RPBE against r²SCAN+rVV10": {"on_each_member's_sign": {"agree": 2, "disagree": 0}, "on_each_pair's_order": {"agree": 1, "disagree": 0}, "mean_difference": 0.31, "mean_absolute_difference_as_percent_of_the_mean_size": 14.5, "mean_absolute_difference_in_changes_between_members_as_percent_of_their_mean_size": 66.7}, "ωB97M-V on a cluster against r²SCAN+rVV10": {"on_each_member's_sign": {"agree": 2, "disagree": 0}, "on_each_pair's_order": {"agree": 1, "disagree": 0}, "mean_difference": 0.355, "mean_absolute_difference_as_percent_of_the_mean_size": 16.6, "mean_absolute_difference_in_changes_between_members_as_percent_of_their_mean_size": 158.3}}}, {"quantity": "the saddle's energy from the gas, in eV", "methods_and_checks": ["Plane-wave PAW DFT on slabs in VASP 6.6.1, with no zero-point terms. A learned potential proposed the structures, r²SCAN+rVV10 converged them, and any other method is a single point on those. Where 17 saddles from the same search were set against experiments, mostly for small molecules on silicon and metals, r²SCAN+rVV10's energy from the gas was off by 0.38 eV on average (70% of their mean size), and too low in 16. Against seven measured activation energies of eliminations from silanes, halodisilanes and germanes in the gas, r²SCAN+rVV10 with zero-point terms was off by 0.18 eV on average (8%), and missed our mark on the changes between like reactions (0.28 eV off, or about 100% of their mean size). On those molecules ωB97M-V (7%) and CCSD(T) (5%) met our marks. The highest step of one atom's removal didn't predict the measured activation energies of eight whole etches of Si and SiO₂, and missed our mark. Three of those, all by halogens or their atoms, had a stage for which no path to a stable product was found, and the other five were off by 0.8 eV on average (about 80%). These checks, and any counts of repeated searches, are from calculations in our DFT code, another code. The quickest 26 of 28 steps that were searched afresh in both codes had the same sort of outcome, though in one a search found only a part of the path. Their r²SCAN+rVV10 barriers and other energies differed by a mean 0.018 eV (under 2%), and by at most 0.05 eV but for two reaction energies (0.13 and 0.28 eV), whose searches probably found different products. The other 2 weren't compared. RPBE has no dispersion term, so can put a state that dispersion binds, as it does a large adsorbed molecule, far too high. The methods' agreement is therefore also counted without it. A value “on a cluster” is a hybrid's on the slab, corrected to the named method on a cluster that is cut from it, and so isn't independent of that hybrid's."], "members": [{"member": "F", "r²SCAN+rVV10": 1.24, "HSE06-D3(BJ)": 1.66, "rev-vdW-DF2": 1.23, "RPBE": 2.05, "ωB97M-V on a cluster": 1.77}, {"member": "H", "note": "Its own record lists a doubt.", "r²SCAN+rVV10": 1.36, "HSE06-D3(BJ)": 1.59, "rev-vdW-DF2": 1.31, "RPBE": 2.08, "ωB97M-V on a cluster": 1.7}], "agreement": {"margin": 0.03, "all methods but RPBE and ωB97M-V on a cluster": {"on_each_member's_sign": {"agree": 2, "disagree": 0}, "on_each_pair's_order": {"agree": 0, "disagree": 1}}, "all methods": {"on_each_member's_sign": {"agree": 2, "disagree": 0}, "on_each_pair's_order": {"agree": 0, "disagree": 1}}, "HSE06-D3(BJ) against r²SCAN+rVV10": {"on_each_member's_sign": {"agree": 2, "disagree": 0}, "on_each_pair's_order": {"agree": 0, "disagree": 1}, "mean_difference": 0.325, "mean_absolute_difference_as_percent_of_the_mean_size": 25.0, "mean_absolute_difference_in_changes_between_members_as_percent_of_their_mean_size": 158.3}, "rev-vdW-DF2 against r²SCAN+rVV10": {"on_each_member's_sign": {"agree": 2, "disagree": 0}, "on_each_pair's_order": {"agree": 1, "disagree": 0}, "mean_difference": -0.03, "mean_absolute_difference_as_percent_of_the_mean_size": 2.3, "mean_absolute_difference_in_changes_between_members_as_percent_of_their_mean_size": 33.3}, "RPBE against r²SCAN+rVV10": {"on_each_member's_sign": {"agree": 2, "disagree": 0}, "on_each_pair's_order": {"agree": 0, "disagree": 0, "too_close_to_tell": 1}, "mean_difference": 0.765, "mean_absolute_difference_as_percent_of_the_mean_size": 58.8, "mean_absolute_difference_in_changes_between_members_as_percent_of_their_mean_size": 75.0}, "ωB97M-V on a cluster against r²SCAN+rVV10": {"on_each_member's_sign": {"agree": 2, "disagree": 0}, "on_each_pair's_order": {"agree": 0, "disagree": 1}, "mean_difference": 0.435, "mean_absolute_difference_as_percent_of_the_mean_size": 33.5, "mean_absolute_difference_in_changes_between_members_as_percent_of_their_mean_size": 158.3}}}, {"quantity": "the adsorption energy, in eV", "methods_and_checks": ["Plane-wave PAW DFT on slabs in VASP 6.6.1, with no zero-point terms. A learned potential proposed the structures, r²SCAN+rVV10 converged them, and any other method is a single point on those. Where 17 saddles from the same search were set against experiments, mostly for small molecules on silicon and metals, r²SCAN+rVV10's energy from the gas was off by 0.38 eV on average (70% of their mean size), and too low in 16. Against seven measured activation energies of eliminations from silanes, halodisilanes and germanes in the gas, r²SCAN+rVV10 with zero-point terms was off by 0.18 eV on average (8%), and missed our mark on the changes between like reactions (0.28 eV off, or about 100% of their mean size). On those molecules ωB97M-V (7%) and CCSD(T) (5%) met our marks. The highest step of one atom's removal didn't predict the measured activation energies of eight whole etches of Si and SiO₂, and missed our mark. Three of those, all by halogens or their atoms, had a stage for which no path to a stable product was found, and the other five were off by 0.8 eV on average (about 80%). These checks, and any counts of repeated searches, are from calculations in our DFT code, another code. The quickest 26 of 28 steps that were searched afresh in both codes had the same sort of outcome, though in one a search found only a part of the path. Their r²SCAN+rVV10 barriers and other energies differed by a mean 0.018 eV (under 2%), and by at most 0.05 eV but for two reaction energies (0.13 and 0.28 eV), whose searches probably found different products. The other 2 weren't compared. RPBE has no dispersion term, so can put a state that dispersion binds, as it does a large adsorbed molecule, far too high. The methods' agreement is therefore also counted without it. A value “on a cluster” is a hybrid's on the slab, corrected to the named method on a cluster that is cut from it, and so isn't independent of that hybrid's."], "members": [{"member": "F", "r²SCAN+rVV10": -0.97, "HSE06-D3(BJ)": -0.89, "rev-vdW-DF2": -0.91, "RPBE": -0.5, "ωB97M-V on a cluster": -0.88}, {"member": "H", "note": "Its own record lists a doubt.", "r²SCAN+rVV10": -0.72, "HSE06-D3(BJ)": -0.66, "rev-vdW-DF2": -0.65, "RPBE": -0.27, "ωB97M-V on a cluster": -0.64}], "agreement": {"margin": 0.03, "all methods but RPBE and ωB97M-V on a cluster": {"on_each_member's_sign": {"agree": 2, "disagree": 0}, "on_each_pair's_order": {"agree": 1, "disagree": 0}}, "all methods": {"on_each_member's_sign": {"agree": 2, "disagree": 0}, "on_each_pair's_order": {"agree": 1, "disagree": 0}}, "HSE06-D3(BJ) against r²SCAN+rVV10": {"on_each_member's_sign": {"agree": 2, "disagree": 0}, "on_each_pair's_order": {"agree": 1, "disagree": 0}, "mean_difference": 0.07, "mean_absolute_difference_as_percent_of_the_mean_size": 8.3, "mean_absolute_difference_in_changes_between_members_as_percent_of_their_mean_size": 8.0}, "rev-vdW-DF2 against r²SCAN+rVV10": {"on_each_member's_sign": {"agree": 2, "disagree": 0}, "on_each_pair's_order": {"agree": 1, "disagree": 0}, "mean_difference": 0.065, "mean_absolute_difference_as_percent_of_the_mean_size": 7.7, "mean_absolute_difference_in_changes_between_members_as_percent_of_their_mean_size": 4.0}, "RPBE against r²SCAN+rVV10": {"on_each_member's_sign": {"agree": 2, "disagree": 0}, "on_each_pair's_order": {"agree": 1, "disagree": 0}, "mean_difference": 0.46, "mean_absolute_difference_as_percent_of_the_mean_size": 54.4, "mean_absolute_difference_in_changes_between_members_as_percent_of_their_mean_size": 8.0}, "ωB97M-V on a cluster against r²SCAN+rVV10": {"on_each_member's_sign": {"agree": 2, "disagree": 0}, "on_each_pair's_order": {"agree": 1, "disagree": 0}, "mean_difference": 0.085, "mean_absolute_difference_as_percent_of_the_mean_size": 10.1, "mean_absolute_difference_in_changes_between_members_as_percent_of_their_mean_size": 4.0}}}, {"quantity": "the reaction energy, in eV", "methods_and_checks": ["Plane-wave PAW DFT on slabs in VASP 6.6.1, with no zero-point terms. A learned potential proposed the structures, r²SCAN+rVV10 converged them, and any other method is a single point on those. Where 17 saddles from the same search were set against experiments, mostly for small molecules on silicon and metals, r²SCAN+rVV10's energy from the gas was off by 0.38 eV on average (70% of their mean size), and too low in 16. Against seven measured activation energies of eliminations from silanes, halodisilanes and germanes in the gas, r²SCAN+rVV10 with zero-point terms was off by 0.18 eV on average (8%), and missed our mark on the changes between like reactions (0.28 eV off, or about 100% of their mean size). On those molecules ωB97M-V (7%) and CCSD(T) (5%) met our marks. The highest step of one atom's removal didn't predict the measured activation energies of eight whole etches of Si and SiO₂, and missed our mark. Three of those, all by halogens or their atoms, had a stage for which no path to a stable product was found, and the other five were off by 0.8 eV on average (about 80%). These checks, and any counts of repeated searches, are from calculations in our DFT code, another code. The quickest 26 of 28 steps that were searched afresh in both codes had the same sort of outcome, though in one a search found only a part of the path. Their r²SCAN+rVV10 barriers and other energies differed by a mean 0.018 eV (under 2%), and by at most 0.05 eV but for two reaction energies (0.13 and 0.28 eV), whose searches probably found different products. The other 2 weren't compared. RPBE has no dispersion term, so can put a state that dispersion binds, as it does a large adsorbed molecule, far too high. The methods' agreement is therefore also counted without it. A value “on a cluster” is a hybrid's on the slab, corrected to the named method on a cluster that is cut from it, and so isn't independent of that hybrid's."], "members": [{"member": "F", "r²SCAN+rVV10": 0.39, "HSE06-D3(BJ)": 0.59, "rev-vdW-DF2": 0.53, "RPBE": 1.02, "ωB97M-V on a cluster": 0.48}, {"member": "H", "note": "Its own record lists a doubt.", "r²SCAN+rVV10": 0.55, "HSE06-D3(BJ)": 0.7, "rev-vdW-DF2": 0.6, "RPBE": 1.0, "ωB97M-V on a cluster": 0.54}], "agreement": {"margin": 0.03, "all methods but RPBE and ωB97M-V on a cluster": {"on_each_member's_sign": {"agree": 2, "disagree": 0}, "on_each_pair's_order": {"agree": 1, "disagree": 0}}, "all methods": {"on_each_member's_sign": {"agree": 2, "disagree": 0}, "on_each_pair's_order": {"agree": 0, "disagree": 0, "too_close_to_tell": 1}}, "HSE06-D3(BJ) against r²SCAN+rVV10": {"on_each_member's_sign": {"agree": 2, "disagree": 0}, "on_each_pair's_order": {"agree": 1, "disagree": 0}, "mean_difference": 0.175, "mean_absolute_difference_as_percent_of_the_mean_size": 37.2, "mean_absolute_difference_in_changes_between_members_as_percent_of_their_mean_size": 31.3}, "rev-vdW-DF2 against r²SCAN+rVV10": {"on_each_member's_sign": {"agree": 2, "disagree": 0}, "on_each_pair's_order": {"agree": 1, "disagree": 0}, "mean_difference": 0.095, "mean_absolute_difference_as_percent_of_the_mean_size": 20.2, "mean_absolute_difference_in_changes_between_members_as_percent_of_their_mean_size": 56.3}, "RPBE against r²SCAN+rVV10": {"on_each_member's_sign": {"agree": 2, "disagree": 0}, "on_each_pair's_order": {"agree": 0, "disagree": 0, "too_close_to_tell": 1}, "mean_difference": 0.54, "mean_absolute_difference_as_percent_of_the_mean_size": 114.9, "mean_absolute_difference_in_changes_between_members_as_percent_of_their_mean_size": 112.5}, "ωB97M-V on a cluster against r²SCAN+rVV10": {"on_each_member's_sign": {"agree": 2, "disagree": 0}, "on_each_pair's_order": {"agree": 1, "disagree": 0}, "mean_difference": 0.04, "mean_absolute_difference_as_percent_of_the_mean_size": 10.6, "mean_absolute_difference_in_changes_between_members_as_percent_of_their_mean_size": 62.5}}}]}